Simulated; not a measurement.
{"formula": "Y2Ni2Ga", "space_group": "C2/c", "property": "Bader charges", "method": {"name": "r²SCAN, with Bader's analysis of the density", "program": "our DFT code", "known_error": "In our tests on over 100 crystals, our DFT code's and VASP's mean charges of an element differed by 0.01 e in the median, and by about 0.3 e at most, in perchlorates, where our DFT code's match a calculation with all the electrons."}, "notes": ["A Bader charge is not an oxidation state: in a salt it's usually smaller, and in an alloy it also counts how the atoms share the space.", "Our own script averages the atoms' charges, and gives any maximum of the density on a bond between two like atoms of a non-metal or metalloid to those atoms.", "Electrons between the atoms, as in an electride, count as an atom's unless the density has a maximum there."], "values": {"mean_charges_e": {"Y": 1.53, "Ni": -1.13, "Ga": -0.8}, "mean_basin_volumes_Å3": {"Y": 16.0, "Ni": 19.2, "Ga": 21.4}}, "structure": {"cell": {"a": 9.239, "b": 5.346, "c": 7.67, "beta": 104.16}, "sites": [["Y", "8f", 0.1487, 0.1493, 0.1485], ["Ni", "8f", 0.1355, 0.3611, 0.5011], ["Ga", "4e", 0, 0.6459, 0.25]], "relaxed_in": "r²SCAN", "starting_structure": "a calculated one from the Alexandria database"}, "ground_state": {"method": "r²SCAN", "program": "our DFT code", "energy_above_hull_meV_per_atom": 0, "magnetic_order": "none"}, "run_times": {"this_property": ["Our DFT code, r²SCAN single point with Bader charges (10 atoms, 486 k-points): 17 s on 16 vCPUs (AMD EPYC)."]}}